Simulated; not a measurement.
{"formula": "GaPSe4", "space_group": "C2/c", "property": "band gap under pressure", "method": {"name": "r²SCAN+rVV10, from cells of slightly less and more volume with the shape and atoms relaxed, at 0 K", "program": "dft", "known_error": "In our tests of r²SCAN on nine mostly stiff crystals without moments, the gap's dE/d ln V was on average 1.0 eV from the measured one and its dE/dP 7 meV per GPa, though a soft crystal's error per GPa can be many times that."}, "notes": ["Its molecules, chains or layers are only weakly bound to one another, so the modulus, and any slope per GPa, is rough.", "The remaining notes are on the crystal's structure and ground state.", "The gap in r²SCAN+rVV10 is typically 20 to 30% too narrow, by our tests."], "values": {"gap_slope_with_pressure_meV_per_GPa": -211, "gap_slope_with_log_volume_eV": 2.61, "least_direct_gap_slope_with_log_volume_eV": 1.31, "hydrostatic_bulk_modulus_GPa": 12.3}, "structure": {"cell": {"a": 11.02, "b": 6.049, "c": 11.066, "beta": 114.91}, "sites": [["Ga", "4e", 0, 0.0684, 0.25], ["P", "4e", 0, 0.5678, 0.25], ["Se", "8f", 0.0463, 0.2049, 0.9222], ["Se", "8f", 0.1731, 0.3423, 0.2954]], "relaxed_in": "r²SCAN+rVV10", "starting_structure": "a calculated one from the Open Quantum Materials Database"}, "ground_state": {"method": "r²SCAN+rVV10", "program": "dft", "energy_above_hull_meV_per_atom": 36, "band_gap_eV": 1.4, "magnetic_order": "none"}, "notes_on_the_results": {"notes": ["With 2% less and more volume (steps of 0.02 in ln V), and the shape and atoms relaxed, the pressure changes by +0.26 and −0.23 GPa, which is a bulk modulus of 12.3 GPa. Each 1% of volume changes a by 0.42%, b by 0.10% and c by 0.53%, and the angles too.", "The r²SCAN+rVV10 gap changes by −52 meV when squeezed and by +53 meV when stretched, so dE/d ln V is 2.61 eV and dE/dP is −211.5 meV per GPa.", "The least direct gap changes by −24 meV when squeezed and by +28 meV when stretched, so its dE/d ln V is 1.31 eV and its dE/dP is −106.1 meV per GPa.", "The remaining notes are on the crystal's structure and ground state.", "The crystal's relaxation began in space group P-1 with 12 atoms in the primitive cell, and ended within 0.03 Å of the higher symmetry of space group C2/c.", "The crystal lies 36 meV per atom above another structure of this formula, one built by analogy with a form of GaPS₄, in space group P2_1/c."]}, "run_times": {"this_property": ["r²SCAN+rVV10 relaxation in a fixed cell, 11 runs (12 atoms, 120 k-points): from 15 s (1 step) to 72 s (6 steps) on 16 vCPUs (Intel Xeon), summing to 8.7 min.", "r²SCAN+rVV10 single point with band energies, 3 runs (12 atoms, 32 k-points, bands at 96 k-points): 10 to 16 s each on 16 vCPUs (Intel Xeon), summing to 41 s.", "Together these used 2.5 vCPU-hours."]}}